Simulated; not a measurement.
{"formula": "SrLa4Al4TiO15", "space_group": "Cmmm", "property": "Seebeck coefficient against doping and temperature", "of": {"carriers": "electrons"}, "method": {"name": "Boltzmann equation at a constant relaxation time, on r²SCAN's bands with spin–orbit coupling", "program": "The DFT code and BoltzTraP2 26.3.1", "known_error": "In our only tests with gaps over 1 eV in r²SCAN, on three oxides and TiCoSb, whose gaps reach 2.2 eV, it fell short of all 14 measured coefficients, typically by a third. Our checks add no k-points between the lines that a note describes, so a value can occasionally be off by several times what they show, above all where many bands cross near an edge, as in a supercell."}, "notes": ["Each mass is that of one parabolic band with as many electrons and the same conductivity or Seebeck coefficient.", "While one sign of carrier conducts, the coefficient depends on how the relaxation time changes with energy, and not on its length. The second set of values has scattering in proportion to the density of states, which in doped crystals missed measurements by more, nearly always falling short, and sometimes had the wrong sign.", "Doping only moves the Fermi level in the static crystal's bands, which is crude at 10²¹ per cm³. Phonon drag and polarons are left out, and whether the crystal can be so doped or so heated isn't calculated.", "The remaining notes are on the crystal's structure and ground state.", "In a wide-gap oxide of Ti, V, Nb, Ta, Mo or W, the gap in r²SCAN is typically 0 to 15% below the measured edge of absorption, by our tests."], "caution": "Some of these results are doubtful; see the notes after them.", "values": {"net_doping_per_cm3": [1e+18, 1e+19, 1e+20, 1e+21], "seebeck_coefficient_microvolt_per_K": {"300 K": [-678, -480, -283, -98], "600 K": [-742, -544, -346, -149], "900 K": [-774, -575, -377, -178]}, "seebeck_coefficient_with_scattering_by_density_of_states_microvolt_per_K": {"300 K": [-662, -464, -268, -93], "600 K": [-739, -541, -343, -154], "900 K": [-775, -576, -378, -181]}, "seebeck_coefficient_by_axis_microvolt_per_K": {"a": {"300 K": [-637, -439, -242, -87], "600 K": [-712, -514, -316, -129], "900 K": [-780, -582, -386, -208]}, "b": {"300 K": [-677, -480, -286, -99], "600 K": [-880, -682, -488, -333], "900 K": [-953, -755, -556, -350]}, "c": {"300 K": [-680, -482, -284, -99], "600 K": [-743, -545, -346, -150], "900 K": [-773, -575, -376, -177]}}, "conductivity_over_relaxation_time_1e18_per_ohm_m_s": {"300 K": [0.01, 0.1, 1.0, 9.9], "600 K": [0.0098, 0.098, 0.98, 9.7], "900 K": [0.0096, 0.096, 0.95, 9.4]}, "conductivity_over_relaxation_time_by_axis_1e18_per_ohm_m_s": {"a": {"300 K": [0.0014, 0.014, 0.13, 0.92], "600 K": [0.001, 0.01, 0.098, 0.83], "900 K": [0.00091, 0.0091, 0.09, 0.84]}, "b": {"300 K": [6e-06, 6e-05, 0.0006, 0.006], "600 K": [8.5e-06, 8.5e-05, 0.00086, 0.011], "900 K": [1.9e-05, 0.00019, 0.0019, 0.025]}, "c": {"300 K": [0.029, 0.29, 2.9, 29], "600 K": [0.029, 0.29, 2.9, 28], "900 K": [0.028, 0.28, 2.8, 27]}}, "fermi_level_above_the_conduction_band_bottom_eV": {"300 K": [-0.15, -0.09, -0.02, 0.07], "600 K": [-0.34, -0.22, -0.09, 0.06], "900 K": [-0.54, -0.36, -0.18, 0.03]}, "conductivity_mass_in_electron_masses": {"300 K": [2.8, 2.8, 2.8, 2.8], "600 K": [2.9, 2.9, 2.9, 2.9], "900 K": [2.9, 2.9, 3.0, 3.0]}, "seebeck_mass_in_electron_masses": {"300 K": [4.2, 4.2, 4.1, 3.5], "600 K": [3.4, 3.4, 3.4, 3.0], "900 K": [2.9, 2.9, 2.9, 2.6]}, "highest_power_factor_over_relaxation_time_1e10_W_per_m_K2_s": {"300 K": 11, "600 K": 22, "900 K": 30}, "doping_at_that_power_factor_per_cm3": {"300 K": 4e+20, "600 K": 8e+20, "900 K": 1e+21}, "seebeck_coefficient_at_that_power_factor_microvolt_per_K": {"300 K": -162, "600 K": -172, "900 K": -178}, "gap_of_these_bands_eV": 3.08}, "structure": {"cell": {"a": 5.378, "b": 26.954, "c": 3.822}, "sites": [["Sr", "2a", 0, 0, 0], ["La", "4i", 0, 0.2, 0], ["La", "4i", 0, 0.3973, 0], ["Al", "4j", 0, 0.1013, 0.5], ["Al", "4j", 0, 0.2992, 0.5], ["Ti", "2c", 0.5, 0, 0.5], ["O", "2b", 0.5, 0, 0], ["O", "4f", 0.25, 0.25, 0.5], ["O", "4i", 0, 0.1031, 0], ["O", "4i", 0, 0.2998, 0], ["O", "8q", 0.2485, 0.4478, 0.5], ["O", "8q", 0.2487, 0.3491, 0.5]], "relaxed_in": "r²SCAN", "starting_structure": "a calculated one from the Alexandria database"}, "ground_state": {"method": "r²SCAN", "program": "dft", "energy_above_hull_meV_per_atom": 9, "magnetic_order": "none"}, "notes_on_the_results": {"notes": ["The bands have a gap of 3.08 eV, against a gap of 3.09 eV without spin–orbit coupling. r²SCAN puts empty f bands too low and filled ones too high, so these results would be unreliable if the narrow f bands of La lay near a band edge, which this calculation doesn't tell.", "The sums count the calculated bands' states within 1.2 eV of the band edges, with BoltzTraP2's limit on the Fermi function's argument (fd._FD_XMAX) set to 60. For the second set, our script finds the mean squared velocity at each energy in bins of 0.005 meV, on up to eight randomly shifted k-meshes.", "BoltzTraP2 interpolated the bands from 602 k-points that symmetry leaves distinct, and misses further points near the edges by about 1 meV. The crystal's lattice planes lie up to 13.5 Å apart, so each k-point near a band edge was put on a line of 16 across the zone, at right angles to those planes. As a check, the sums were repeated with lines of half as many, and with a Fourier series that is smoother from one line to the next, each time with other random shifts. That changes the given tables of Seebeck coefficients and conductivities by 5% or less, with a coefficient's size taken as at least 86 μV/K and at most 500.", "The values without an axis are for grains of all orientations side by side. It can conduct under 5% as well along a and along b as it does at best, so the coefficient there is of little use.", "The highest power factor is sought among the dopings of 10¹⁷ to 10²¹ per cm³ that give the coefficient the carriers' own sign, and leave the Fermi level within 0.5 eV of the gap. At 900 K it is still rising at one of those limits."]}, "run_times": {"this_property": ["r²SCAN+SOC single point with band energies, 3 runs (25 atoms, 30 k-points): from 7 s (bands at 4 k-points) to 2.1 min (bands at 149 k-points) on 16 vCPUs, summing to 2.6 min.", "r²SCAN+SOC single point with band energies, 2 runs (25 atoms, 30 k-points): 1.7 min (bands at 227 k-points) and 2.6 min (bands at 228 k-points) on 16 vCPUs (Intel Xeon).", "BoltzTraP2, band interpolation and Boltzmann transport, 3 runs (25 atoms, 19 bands): from 20 s (335 irreducible k-points) to 46 s (602 irreducible k-points) on 4 vCPUs (AMD EPYC), summing to 93 s.", "Together these used 1.9 vCPU-hours."]}}